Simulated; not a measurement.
{"formula": "Li2CuP", "space_group": "P6_3/mmc", "property": "relaxed structure and formation energy", "method": {"name": "r²SCAN", "program": "dft", "known_error": "On compounds other than oxides and halides in our tests, it missed measured formation enthalpies by 0.06 eV per atom and volumes by 1.6% on average. Its competing phases and elements may have used any of our builds. Put on one zero, their energies agreed within 0.13 meV per atom in nine of ten, but about one magnetic run in fifty ended in another state."}, "notes": ["A learned potential took the relaxation's first steps, and DFT finished it. No distortion of lower symmetry was looked for, except any that an order of spins or orbitals brings, so the crystal may be unstable against one.", "The hull is built from a list of measured and predicted phases of these elements, in the same method. Most of those were relaxed by a learned potential and then loosely by DFT, which in a few left the potential's cell as it was.", "In our tests the cohesive energies of 22 transition metals missed by 0.4 eV per atom on average, and a compound carries its elements' errors in proportion.", "The states at the Fermi level are averaged over about 0.1 eV.", "The formation energy is relative to bcc Li, fcc Cu and black P (measured enthalpies usually start from red P or else from white P, which lies higher)."], "caution": "Some of these results are doubtful; see the notes after them.", "structure": {"cell": {"a": 3.995, "c": 7.738}, "sites": [["Li", "4f", "1/3", "2/3", 0.585], ["Cu", "2b", 0, 0, 0.25], ["P", "2c", "1/3", "2/3", 0.25]], "relaxed_in": "r²SCAN", "before_relaxation": {"source": "a measured one from the Crystallography Open Database", "space_group": "P6_3/mmc", "cell": {"a": 4.048, "c": 7.709}, "sites": [["Li", "4f", "1/3", "2/3", 0.5846], ["Cu", "2b", 0, 0, 0.25], ["P", "2c", "1/3", "2/3", 0.25]]}}, "values": {"formation_energy_eV_per_atom": -0.636, "energy_above_hull_meV_per_atom": 0, "cohesive_energy_eV_per_atom": 3.24, "band_gap_eV": 0.0, "states_at_fermi_level_per_eV_per_atom": 0.09, "unenhanced_sommerfeld_coefficient_mJ_per_K2_per_mol_of_atoms": 0.21, "density_g_per_cm3": 3.37, "volume_Å3_per_atom": 13.37, "magnetic_order": "none", "dimensions_of_bonding": 3, "is_polar": false, "nearest_neighbours_Å": {"Cu–P": 2.31, "Li–Li": 2.55}, "neighbours": {"Li": "4 Li (1 at 2.55 and 3 at 2.66 Å), 4 P (1 at 2.59 and 3 at 2.64 Å) and 3 Cu at 2.64 Å [LiP₄ tetrahedron, angles 99 to 119°]", "Cu": "3 P at 2.31 Å and 6 Li at 2.64 Å", "P": "3 Cu at 2.31 Å and 8 Li (2 at 2.59 and 6 at 2.64 Å)"}, "shortest_distances_of_other_pairs_Å": {"Cu–Cu": 3.87}, "lowest_mixture_of_other_formulas": [{"formula": "Li3P", "space_group": "P6_3/mmc", "share_of_atoms": 0.538, "formation_energy_eV_per_atom": -0.799, "structure_is_from": "the Materials Project"}, {"formula": "Li5Cu4P6", "space_group": "Immm", "share_of_atoms": 0.288, "formation_energy_eV_per_atom": -0.519, "structure_is_from": "the Materials Project"}, {"formula": "Cu", "share_of_atoms": 0.173}], "energy_above_that_mixture_meV_per_atom": -56}, "measured": ["Measured at 150 K: a = 4.048 Å and c = 7.709 Å (Crosnier et al., Chemistry of Materials, 2003; COD 4000338). The relaxed volume is 2.2% smaller. In the measured cell, the relaxed fractional coordinates put every atom within 0.01 Å of its measured place.", "Measured: volume 13.67 Å³/atom (150 K, diffraction)."], "notes_on_the_results": {"notes": ["Through its 4 P, Li shares a face with 1 Li, edges with 3 Li and 3 Cu, and corners with 19 Li (Li–P–Li 99 to 180°) and 6 Cu. Through its 3 P, Cu shares edges with 6 Li, and corners with 12 Li and 6 Cu (Cu–P–Cu 120°).", "Learned potentials relaxed some other structures of this formula and put them higher, and DFT didn't calculate them, so one may still be lower. The nearest is in space group Cmcm, and is estimated to lie about 40 meV per atom higher.", "The relaxed crystal is itself among the listed phases, one from the Materials Project, and the Materials Project or the COD lists a sample in its space group.", "No moments survive from a start with parallel spins.", "Its electrons could fill whole bands, but these overlap the next by at least 0.90 eV."]}, "run_times": {"relaxation_and_ground_state": ["r²SCAN single point, 4 runs (8 atoms): from 5 s (108 k-points, spin-polarised) to 7 s (405 k-points, light settings) on 4 vCPUs, summing to 24 s.", "r²SCAN relaxation (8 atoms, 500 k-points, 5 steps): 8 s on 4 vCPUs (AMD EPYC 9R45).", "r²SCAN single point with band energies (8 atoms, 500 k-points, bands at 189 k-points): 11 s on 4 vCPUs (Intel Xeon 6975P-C).", "Together these used 2.9 vCPU-minutes."]}}